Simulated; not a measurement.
{"formula": "V3Se2Te2", "space_group": "C2/m", "property": "random alloy", "of": {"alloy": "V3(Se1-xTex)4", "x": 0.5}, "method": {"name": "r²SCAN on a special quasirandom cell of 56 atoms, at 0 K and without the entropy of mixing", "program": "The DFT code, and icet 4.0 for the arrangement", "known_error": "We have no test on such alloys, and in our tests on eight alloys of two metals, the mixing energy missed the measured or fitted one by 17 meV per atom on average, and by 48 in Cu–Au."}, "notes": ["In our tests on metals, r²SCAN made strong magnets' moments 14% too large on average, and gave moments to many that have no magnetic order, which can also shift a mixing energy.", "Without a U, r²SCAN's gap in a compound with moments on an open d shell can be several times too narrow, or missing.", "In so small a cell the nearest of the shared sites are filled in an ordered way, and not at random.", "The distances are means over each shared site's 4 or 5 nearest atoms.", "Se is spread evenly over 2 kinds of site, though real atoms may prefer one.", "The formation energy is relative to bcc V, trigonal Te and trigonal Se."], "values": {"mixing_energy_meV_per_atom": 27.6, "interaction_parameter_eV_per_shared_site": 0.193, "formation_energy_eV_per_atom": -0.793, "net_spin_moment_μB_per_atom": 0.0, "mean_sizes_of_spin_moments_in_atomic_spheres_μB": {"V": 1.99}, "density_g_per_cm3": 6.14, "volume_Å3_per_atom": 21.86, "volume_above_vegards_law_percent": 0.0, "mean_nearest_neighbour_distances_Å": {"V–Se": 2.62, "V–Te": 2.77}}, "structure": {"cell": {"a": 13.797, "b": 3.757, "c": 6.642, "beta": 117.24}, "sites": [["V", "2a", 0, 0, 0], ["V", "4i", 0.2552, 0, 0.2908], [{"Se": 0.5, "Te": 0.5}, "4i", 0.114, 0, 0.4485], [{"Se": 0.5, "Te": 0.5}, "4i", 0.3646, 0, 0.0262]], "relaxed_in": "r²SCAN", "starting_structure": "one between the relaxed V3Se4 and V3Te4, both begun in the structure of V3Se4, which is a measured one from the Crystallography Open Database"}, "ground_state": {"method": "r²SCAN", "program": "dft", "energy_above_hull_meV_per_atom": 43}, "notes_on_the_results": {"notes": ["Among measured and predicted phases the hull is of VSe (P6_3/mmc) and VTe2 (Pa-3), and lies 15 meV per atom below the end members in this structure, from which the mixing energy is taken.", "The mixing energy takes the end members on the cell's own k-points, and would be 27.5 meV per atom with them on their usual meshes. In our tests on small cells of metals, the k-points left errors of up to 4 meV per atom in the mixing energy.", "The cell's spins were started in the antiferromagnetic order that was found for V3Se4. Another cell, which was started in V3Te4's order, gave a mixing energy of 33.0 meV per atom, at x = 0.5. No other start was tried, so a lower state may exist, and a real alloy's spins may be disordered. The mixing energy is taken from each end member's own lowest state, which for V3Te4 is ferromagnetic.", "The structure is the supercell's average, in V3Se4's symmetry, and the atoms lie up to 0.24 Å from its sites. A learned potential took the relaxation's first steps, and DFT finished it.", "Another structure of this formula, one from Alexandria in space group C2/m, lies 31 meV per atom below the crystal. That structure has a formation energy of −0.824 eV per atom and 22.1 Å³ per atom, and is listed with 7 atoms in its primitive cell. On its own mesh of k-points, that structure's gap is zero in r²SCAN (a full calculation may find another magnetic order, and a gap that differs by about 1 eV)."]}, "run_times": {"this_property": ["r²SCAN single point, 2 runs (7 atoms): 8 s (80 k-points, spin-polarised) and 12 s (384 k-points, light settings) on 4 vCPUs (AMD EPYC).", "r²SCAN single point, 33 runs (spin-polarised): from 5 s (7 atoms, 384 k-points, light settings) to 42 s (14 atoms, 480 k-points) on 16 vCPUs (AMD EPYC), summing to 7.0 min.", "r²SCAN relaxation, 8 runs (spin-polarised): from 10 s (7 atoms, 288 k-points, 2 steps) to 40 s (14 atoms, 180 k-points, 7 steps) on 16 vCPUs (AMD EPYC), summing to 3.1 min.", "r²SCAN single point with band energies, 3 runs (14 atoms, 480 k-points, spin-polarised): from 37 s (bands at 30 k-points) to 86 s (bands at 484 k-points) on 16 vCPUs (AMD EPYC), summing to 2.7 min.", "The learned potential PET-OMat, first guess at the structure, which DFT may not use (7 atoms): 7 s on 4 vCPUs (Intel Xeon).", "r²SCAN single point, 2 runs (7 atoms): 16 s (60 k-points, spin-polarised) and 18 s (288 k-points, light settings) on 4 vCPUs (Intel Xeon).", "r²SCAN single point, 29 runs (spin-polarised): from 6 s (14 atoms, 144 k-points, light settings) to 9.1 min (63 atoms, 80 k-points) on 16 vCPUs, summing to 32 min.", "r²SCAN relaxation, 7 runs (spin-polarised): from 23 s (7 atoms, 240 k-points, 6 steps) to 6.3 min (56 atoms, 36 k-points, 6 steps) on 16 vCPUs, summing to 17 min.", "r²SCAN single point with band energies, 3 runs (spin-polarised): from 45 s (7 atoms, 640 k-points, bands at 372 k-points) to 21 min (56 atoms, 100 k-points, bands at 157 k-points) on 16 vCPUs, summing to 28 min.", "The learned potential PET-OMat, relaxations of the shaken end members, with the choice of their supercell, 2 runs: 45 s (56 atoms) and 51 s (63 atoms) on 4 vCPUs (AMD EPYC).", "icet and the learned potential PET-OMat, search for a special quasirandom structure, and its relaxation to start DFT from, 2 runs: 80 s (56 atoms) and 94 s (63 atoms) on 4 vCPUs (AMD EPYC).", "r²SCAN relaxation, unconverged (63 atoms, 32 k-points, spin-polarised, 7 steps): 7.3 min on 16 vCPUs (AMD EPYC).", "Together these used 26 vCPU-hours.", "Its runs, timed or not, include those on its pure end members."]}}